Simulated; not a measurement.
{"formula": "Y2C", "space_group": "P-3m1", "property": "a calculation that gave no result", "of": {"calculation": "magnetocrystalline anisotropy", "settings": {"functional": "r2SCAN", "self-consistent": false}}, "method": {"name": "magnetocrystalline anisotropy, for the crystal as relaxed in r²SCAN+rVV10", "program": "dft"}, "caution": "The crystal's structure or ground state is in some doubt; see the notes after the results.", "structure": {"cell": {"a": 3.615, "c": 6.159}, "sites": [["Y", "2d", "1/3", "2/3", 0.2186], ["C", "1a", 0, 0, 0]], "relaxed_in": "r²SCAN+rVV10", "starting_structure": "a calculated one from the Alexandria database"}, "ground_state": {"method": "r²SCAN+rVV10", "program": "dft", "energy_above_hull_meV_per_atom": 22, "magnetic_order": "antiferromagnetic"}, "notes_on_the_results": {"notes": ["The anisotropy is not settled, since the spins' response to spin–orbit coupling could not be solved.", "The remaining notes are on the crystal's structure and ground state.", "The crystal lies 22 meV per atom above another structure of this formula, a measured one (COD 1531888) in space group R-3m.", "Only some starts reach its moments, and DFT often gives such a metal moments that the real one lacks, so this one's may not be real."]}, "run_times": {"this_calculation": ["r²SCAN single point with force-theorem magnetic anisotropy, stopped by an error (6 atoms, 300 k-points, spin-polarised): 15 s on 16 vCPUs (AMD EPYC)."]}}